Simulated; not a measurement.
{"reaction": "GeH3Ph → GeH2 + C6H6", "what": "Reductive elimination of H–Ph from phenylgermane, in the gas", "ligands": {"Ph": "phenyl"}, "about": "Each species is calculated as one uncharged molecule in vacuum, in its lowest form found, whatever its form in a real solid, liquid or vapour. Molecules are chosen to fill series, and some have never been made.", "series": ["Reductive elimination of H–Ph from MH3Ph, in the gas", "Reductive elimination of H–X from GeH3X, in the gas"], "method": {"program": "The DFT code, in Gaussian basis sets, with all electrons and scalar relativity (X2C).", "structures": "Shapes, conformers and spins were searched with the learned potential OrbMol-v2. The lowest few of each spin were then relaxed in PBE0-D3(BJ), which also gave the harmonic vibrations. That used x2c-TZVPPall on C and H, and the energies' basis on other atoms.", "energies": "Single points on those structures, each with a search for lower electronic states, in x2c-TZVPPall (quadruple zeta from K on) with added diffuse functions, and with no counterpoise correction. Open shells are unrestricted, and so is a singlet where that lowers it. Each species has the spin that is lowest in ωB97M-V, which is the main method. ωB97M(2) is a double hybrid.", "CCSD(T)": "On restricted Hartree–Fock orbitals, in x2c-TZVPPall, plus MP2's change on going to x2c-QZVPPall with added diffuse functions. Hf to Hg instead have cc-pwCVTZ-PP and cc-pwCVQZ-PP, with core potentials. The valence is correlated, with any shells just under it, and the rest is frozen. It isn't extrapolated to a complete basis.", "thermal_terms": "An ideal gas at 1 bar, of rigid rotors with PBE0-D3(BJ)'s unscaled harmonic vibrations. The entropy of modes under about 100 cm⁻¹ is damped by Grimme's formula. Only one conformer counts, so entropies and free energies of floppy molecules are rough. All the methods share these terms, and the spin–orbit shift.", "charges_and_bond_orders": "Intrinsic charges and spin populations come from the DFT code's own form of intrinsic atomic orbitals, and bond orders are Wiberg–Mayer indices in similar orbitals.", "spin_orbit_coupling": "Only degenerate radicals' first-order lowering is counted, from their PBE0 orbitals, or for a free atom from the DFT code's built-in PBE atom."}, "check_against_measurements": "This reaction counts as unchecked, as the check had too few cases like it. On 16 measured enthalpies of reductive elimination (of H2, CH4, SiH4 or a halogen, mostly from groups 13 and 14), ωB97M-V is off by a mean of 11 kJ/mol (3.7%), and passes the marks that were set beforehand.", "check_of_the_search": "Of 139 random reactions that were searched again, with 2.5 times the effort and other random starts, 0 of 263 species and 2 of 32 saddles came out over 4 kJ/mol lower. The largest fall in a barrier was 41 kJ/mol (13%). The reaction enthalpies moved by a mean of 0.1 kJ/mol (0.04%). That leaves out 1 whose repeat hadn't ended.", "products_less_reactants": {"enthalpy_at_298_K_kJ_per_mol": {"ωB97M-V": 126.5, "PBE0-D3(BJ)": 141.8, "r²SCAN-D4": 148.0, "ωB97M(2)": 140.3, "CCSD(T)": 136.5}, "agreement": "The 5 values agree on its sign. They span 21 kJ/mol, or 17% of ωB97M-V's.", "its_parts_kJ_per_mol": {"ωB97M-V electronic energy": 129.7, "spin–orbit shift": 0.0, "PBE0-D3(BJ) zero-point energy": -5.5, "heating to 298 K": 2.3}, "PBE0-D3(BJ)_entropy_at_298_K_J_per_mol_K": 133, "ωB97M-V_Gibbs_energy_at_1_bar_kJ_per_mol": {"298 K": 87, "500 K": 59, "700 K": 32}, "D3(BJ)_dispersion's_part_of_PBE0's_value_kJ_per_mol": 9.0}, "barrier": {"path": "One step, in the reactant's spin, in which a hydrogen moves from the centre to the ligand, which leaves. No other mechanism was searched, and one may be faster.", "search": "It's the lowest found in 16 tries with the learned potential OrbMol-v2, refined in PBE0-D3(BJ). Only the potential's own saddle, which lies close by, was followed downhill to both sides.", "check_against_measurements": "This reaction counts as unchecked, as the check had too few cases like it. A check on 9 measured activation energies (of β-hydride elimination from alkyls of B, Al and Ga, and of the decay of SiH4, Si2H6 and GeH4) missed its marks, as only 5 gave a saddle in PBE0. With ωB97M-V added for such saddles, 9 of the same cases give one, and ωB97M-V is off by a mean of 10 kJ/mol (6.3%), and most on Si2H6, whose saddle lies under its products. Its changes between like molecules are 83% off, and too few are clear for a verdict.", "from_the_separate_reactants_to_the_saddle_without_tunnelling": {"enthalpy_at_298_K_kJ_per_mol": {"ωB97M-V": 239.4, "PBE0-D3(BJ)": 224.8, "r²SCAN-D4": 213.6, "ωB97M(2)": 242.9, "CCSD(T)": 234.2}, "agreement": "The 5 values agree on its sign. They span 29 kJ/mol, or 12% of ωB97M-V's.", "its_parts_kJ_per_mol": {"ωB97M-V electronic energy": 246.8, "spin–orbit shift": 0.0, "PBE0-D3(BJ) zero-point energy": -6.9, "heating to 298 K": -0.5}, "PBE0-D3(BJ)_entropy_at_298_K_J_per_mol_K": 0, "ωB97M-V_Gibbs_energy_at_1_bar_kJ_per_mol": {"298 K": 239, "500 K": 239, "700 K": 238}, "D3(BJ)_dispersion's_part_of_PBE0's_value_kJ_per_mol": -0.5}, "saddle_in_PBE0-D3(BJ)": {"imaginary_wavenumber_cm⁻¹": 1127, "breaking": [{"bond": "Ge–H", "length_Å": 1.569, "order": 0.66}, {"bond": "Ge–C", "length_Å": 2.191, "order": 0.76}], "forming": [{"bond": "C–H", "length_Å": 1.518, "order": 0.28}], "moving_hydrogen's_intrinsic_charge_e": 0.12, "centre's_intrinsic_charge_e": 0.13, "atoms_Å": "Ge 0.000 0.000 0.000; H -0.207 0.652 1.412; H -0.947 0.506 -1.087; H 0.043 -1.527 -0.003; C -1.635 -0.948 2.499; C -2.700 -0.992 3.386; C -3.711 -0.043 3.309; C -3.648 0.956 2.348; C -2.585 1.003 1.460; C -1.588 0.031 1.509; H -0.846 -1.688 2.571; H -2.741 -1.769 4.139; H -4.541 -0.078 4.003; H -4.431 1.703 2.290; H -2.540 1.792 0.718"}}, "rates": {"method": "Transition-state theory for this one path, with no tunnelling or recrossing. It's capped where the step or its reverse would outrun the collisions of hard spheres 5 Å across. It's the forward rate alone, in the high-pressure limit, so a small molecule at a reactor's pressure can be far slower, and a surface far faster. The rates aren't checked against measurements, and an error of 10 kJ/mol changes one 8-fold at 300 °C. The methods share their entropies, whose error can be tenfold too, and isn't in the spread.", "200 °C": {"log10_of_the_rate_per_s": {"ωB97M-V": -13.4, "PBE0-D3(BJ)": -11.8, "r²SCAN-D4": -10.5, "ωB97M(2)": -13.8, "CCSD(T)": -12.8}, "spread_across_methods_in_powers_of_ten": 3.2, "in_ωB97M-V": {"set_by": "the saddle", "ΔH_kJ_per_mol": 239, "log10_of_the_prefactor_of_exp(−ΔH/RT)_per_s": 13.0}}, "300 °C": {"log10_of_the_rate_per_s": {"ωB97M-V": -8.7, "PBE0-D3(BJ)": -7.3, "r²SCAN-D4": -6.3, "ωB97M(2)": -9.0, "CCSD(T)": -8.2}, "spread_across_methods_in_powers_of_ten": 2.7, "in_ωB97M-V": {"set_by": "the saddle", "ΔH_kJ_per_mol": 239, "log10_of_the_prefactor_of_exp(−ΔH/RT)_per_s": 13.1}}, "400 °C": {"log10_of_the_rate_per_s": {"ωB97M-V": -5.3, "PBE0-D3(BJ)": -4.2, "r²SCAN-D4": -3.3, "ωB97M(2)": -5.6, "CCSD(T)": -4.9}, "spread_across_methods_in_powers_of_ten": 2.3, "in_ωB97M-V": {"set_by": "the saddle", "ΔH_kJ_per_mol": 238, "log10_of_the_prefactor_of_exp(−ΔH/RT)_per_s": 13.1}}}, "species": [{"species": "GeH3Ph", "name": "phenylgermane", "formula": "C6H8Ge", "spin": "singlet", "starts_relaxed": {"by the learned potential": 16, "by DFT, until clearly higher": 1}, "in_PBE0-D3(BJ)": {"bonds_to_the_centre": [{"ligand": "H", "count": 3, "distances_Å": {"Ge–H": 1.529}, "bond_order": 0.96, "relaxed_force_constant_N_per_m": 266, "ligand's_intrinsic_charge_e": -0.09}, {"ligand": "Ph", "count": 1, "distances_Å": {"Ge–C": 1.939}, "bond_order": 0.93, "relaxed_force_constant_N_per_m": 275, "ligand's_intrinsic_charge_e": -0.22}], "angles_degrees": {"C–Ge–H": [109, 111], "H–Ge–H": [108, 109]}, "centre's_charge_e": {"intrinsic": 0.49, "Bader": 1.44}, "dipole_moment_D": 0.75, "highest_filled_level_eV": -7.36, "orbital_gap_eV": 6.75, "zero_point_energy_kJ_per_mol": 299.0, "entropy_at_298_K_J_per_mol_K": 355, "strongest_harmonic_infrared_bands_[cm⁻¹,km/mol]": [[597, 55], [721, 48], [836, 220], [2140, 241], [2152, 108]], "atoms_Å": "Ge 0.000 0.000 0.000; H 1.349 0.246 0.678; H -0.254 1.093 -1.038; H 0.059 -1.360 -0.698; C -1.419 -0.826 2.403; C -2.447 -0.803 3.333; C -3.505 0.081 3.178; C -3.530 0.941 2.091; C -2.500 0.916 1.161; C -1.433 0.034 1.305; H -0.599 -1.523 2.539; H -2.422 -1.476 4.181; H -4.308 0.100 3.905; H -4.353 1.634 1.966; H -2.531 1.595 0.316"}}, {"species": "GeH2", "name": "germylene", "formula": "H2Ge", "spin": "singlet", "spins_tried": ["singlet", "triplet"], "starts_relaxed": {"by the learned potential": 18, "by DFT, until clearly higher": 6}, "in_PBE0-D3(BJ)": {"bonds_to_the_centre": [{"ligand": "H", "count": 2, "distances_Å": {"Ge–H": 1.589}, "bond_order": 0.99, "relaxed_force_constant_N_per_m": 214, "ligand's_intrinsic_charge_e": -0.1}], "angles_degrees": {"H–Ge–H": [91]}, "centre's_charge_e": {"intrinsic": 0.2, "Bader": 0.81}, "dipole_moment_D": 0.24, "highest_filled_level_eV": -6.96, "orbital_gap_eV": 3.93, "zero_point_energy_kJ_per_mol": 28.4, "entropy_at_298_K_J_per_mol_K": 220, "strongest_harmonic_infrared_bands_[cm⁻¹,km/mol]": [[932, 56], [1906, 318], [1917, 357]], "atoms_Å": "Ge 0.000 0.000 0.000; H 1.074 0.072 -1.170; H 0.936 -0.985 0.825"}}, {"species": "C6H6", "name": "benzene", "formula": "C6H6", "smiles": "c1ccccc1", "spin": "singlet"}], "run_times": ["search over shapes, conformers and spins, with the learned potential OrbMol-v2, 3 runs (3 to 15 atoms): 16 to 36 s each on 4 vCPUs (AMD EPYC).", "PBE0-D3(BJ) relaxations and vibrations, in the DFT code (15 atoms): 142 s on 8 vCPUs (AMD EPYC).", "single points in four functionals, with PBE0's charges and bond orders, in the DFT code, 2 runs (15 atoms): 75 to 107 s each on 8 vCPUs (AMD EPYC).", "PBE0-D3(BJ) relaxations and vibrations, in the DFT code, 2 runs (3 to 12 atoms): 26 to 37 s each on 4 vCPUs (AMD EPYC).", "single points in four functionals, with PBE0's charges and bond orders, in the DFT code, 2 runs (3 to 12 atoms): 13 to 59 s each on 4 vCPUs (AMD EPYC).", "CCSD(T) in a triple-zeta basis, and MP2 in a quadruple-zeta one, in the DFT code, 3 runs (12 to 15 atoms): 21 to 153 s each on 16 vCPUs (AMD EPYC).", "CCSD(T) in a triple-zeta basis, and MP2 in a quadruple-zeta one, in the DFT code (3 atoms): 5 s on 4 vCPUs (AMD EPYC).", "search for the saddle point, with the learned potential OrbMol-v2 (15 atoms): 133 s on 4 vCPUs (AMD EPYC).", "PBE0-D3(BJ) saddle search and vibrations, in the DFT code (15 atoms): 88 s on 8 vCPUs (AMD EPYC)."]}